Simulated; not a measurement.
{"formula": "C5H6O2S3Se", "space_group": "P2_1/c", "property": "refractive index and optical absorption", "method": {"name": "r²SCAN+rVV10 by independent particles, moved to HSE06's gap, without excitons, local fields, phonons or spin–orbit coupling", "program": "dft", "known_error": "In our tests on three crystals of molecules or rare-gas atoms the refractive index was 6 to 9% too high, partly because their relaxed cells are denser than the measured ones."}, "notes": ["Local fields, which are strong in a molecule or a molecular ion, would lower the index most along its bonds, and can halve the birefringence, though they hardly changed a carbonate's.", "The onsets rest on HSE06's gap, which is too narrow in such crystals, and leave out excitons, which lower a real edge and so take back much of that error, or reverse it. In our two tests, that gap lay 0.3 and 0.4 eV above the measured edge of absorption.", "Coordinates of k are in the reciprocal axes of the conventional cell."], "caution": "The crystal's structure or ground state is in some doubt; see the notes after the results.", "structure": {"cell": {"a": 11.843, "b": 6.595, "c": 10.544, "beta": 98.85}, "sites": [["C", "4e", 0.0946, 0.198, 0.0858], ["C", "4e", 0.1946, 0.0585, 0.1305], ["C", "4e", 0.284, 0.1082, 0.6985], ["C", "4e", 0.3041, 0.1859, 0.1391], ["C", "4e", 0.3372, 0.5811, 0.8289], ["H", "4e", 0.0131, 0.1486, 0.111], ["H", "4e", 0.0866, 0.2236, 0.9826], ["H", "4e", 0.1962, 0.5697, 0.5652], ["H", "4e", 0.3272, 0.2045, 0.0433], ["H", "4e", 0.3067, 0.1056, 0.8027], ["H", "4e", 0.3269, -0.0155, 0.6564], ["O", "4e", 0.0862, 0.0568, 0.784], ["O", "4e", 0.1067, 0.6028, 0.0749], ["Se", "4e", 0.4027, 0.7349, 0.9625], ["S", "4e", 0.1314, 0.0636, 0.6639], ["S", "4e", 0.1921, 0.5508, 0.7904], ["S", "4e", 0.4197, 0.044, 0.233]], "relaxed_in": "r²SCAN+rVV10", "starting_structure": "a measured one from the Crystallography Open Database"}, "values": {"refractive_index_at_long_wavelengths": 1.99, "electronic_permittivity": 3.98, "refractive_index_at_589_nm": 2.12, "refractive_index_at_589_nm_by_polarisation": {"along b": 2.03, "at 35° from a": 2.04, "at 44° from c": 2.27}, "birefringence_at_long_wavelengths": 0.155, "birefringence_at_589_nm": 0.236, "abbe_number": null, "onset_of_direct_absorption_at_1_per_μm_eV": 2.66, "onset_above_band_gap_eV": 0.11, "onset_of_direct_absorption_at_10_per_μm_eV": 2.8, "direct_absorption_at_589_nm_per_μm": 0, "efficiency_of_an_ideal_solar_cell_0.5_μm_thick_by_direct_absorption_percent": 8.7}, "ground_state": {"method": "r²SCAN+rVV10", "program": "dft", "energy_above_hull_meV_per_atom": 236, "magnetic_order": "none"}, "notes_on_the_results": {"notes": ["Every transition is moved up by 0.67 eV, which makes the least direct gap 2.61 eV, as in HSE06. The band gap in HSE06 is 2.55 eV, and without phonons nothing is absorbed between the two.", "The transition across r²SCAN+rVV10's least direct gap, at the zone-boundary point k = (0.5, 0, 0), is forbidden or nearly so: its Kane energy 2|p|²/m is under 0.01 eV. The first transition at that point whose mean Kane energy is 1 eV or more lies 0.59 eV higher.", "Some polarisation reaches 1 per μm at 2.65 eV, and at 2.78 eV all of them do, a spread of 0.13 eV. The first polarisation lies at 49° from c and the last at 37° from c, 86° apart.", "Up to 10 eV, the mean ε₂, smoothed by 0.1 eV, has 6 peaks, of which the lowest in energy and the most prominent are 0.85 at 2.8 eV, 3.5 at 3.7 eV, 2.0 at 4.2 eV and 3.8 at 8.6 eV.", "The mean index rises by 0.1694 from 656 to 486 nm, for an Abbe number of 6.6, which doesn't count, since the crystal absorbs at or near those wavelengths.", "Sunlight (AM1.5G) offers 5.6 mA/cm² above the band gap of 2.55 eV, of which a film 500 nm thick on a mirror, with no reflection at its front, absorbs 4.2 by direct transitions. With only the radiative loss of a perfect absorber with that gap, a film's efficiency would be 8.7%.", "The remaining notes are on the crystal's structure and ground state.", "In our tests on crystals of molecules, so narrow a gap in r²SCAN+rVV10 was typically 25 to 40% narrower than HSE06's, which may itself be too narrow."]}, "run_times": {"this_property": ["HSE06 single point with band energies (68 atoms, 12 k-points, bands at 6 k-points): 39 s on 32 vCPUs (Intel Xeon).", "r²SCAN+rVV10 single point with independent-particle optics (68 atoms, 24 k-points, 12-point k-mesh for the optics, 327 bands, k·p interpolation between the k-points): 54 s on 16 vCPUs (AMD EPYC).", "r²SCAN+rVV10 single point with independent-particle optics (68 atoms, 24 k-points, 1 k-point for the optics, 92 empty bands): 34 s on 16 vCPUs (Intel Xeon).", "Together these used 44 vCPU-minutes."]}}